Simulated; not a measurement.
{"formula": "Ti5Pd6Al", "space_group": "Cmmm", "property": "magnetic ground state among collinear orders", "method": {"name": "r²SCAN", "program": "dft", "known_error": "On metals with no moment on V to Ni or in an f shell in our tests, it told rightly whether a magnet has a net moment or is an antiferromagnet in 4 of 7, gave moments to 7 of 18 that have no magnetic order, and made weak magnets' moments several times too large. Its competing phases and elements may have used any of our builds. Put on one zero, their energies agreed within 0.13 meV per atom in nine of ten, but about one magnetic run in fifty ended in another state."}, "notes": ["The moments are spins alone, and a site's is that within a sphere whose radius is about 0.4 of its atom's shortest bond.", "A label such as Ti1 counts that element's sites, in the structure's order.", "The polarisation is averaged over about 0.1 eV.", "r²SCAN can give a metal moments that are too large, or that the real one lacks, and can choose the wrong order."], "caution": "Some of these results are doubtful; see the notes after them.", "values": {"magnetic_order": "ferrimagnetic", "kind_of_order_is_decided_in_this_method": false, "net_moment_μB_per_formula_unit": 0.76, "magnetisation_T": 0.048, "site_moments_μB": {"Ti1": 0.59, "Ti2": 0.75, "Ti3": -0.71}, "spin_polarisation_at_fermi_level_percent": 15, "list_of_orders": [{"order": "parallel spins", "energy_meV_per_magnetic_atom": 0}, {"order": "the ground state's order (spins opposed in none of the Ti3–Ti3 pairs at 2.82 Å, none of the Ti2–Ti2 pairs at 2.83 Å, none of the Ti1–Ti2 pairs at 2.86 Å, all of the Ti2–Ti3 pairs at 3.77 Å and none of the Ti1–Ti2 pairs at 4.03 Å)", "energy_meV_per_magnetic_atom": 0.3}, {"order": "spins opposed in none of the Ti3–Ti3 pairs at 2.82 Å, none of the Ti2–Ti2 pairs at 2.83 Å, none of the Ti1–Ti2 pairs at 2.86 Å, half of the Ti2–Ti3 pairs at 3.77 Å and none of the Ti1–Ti2 pairs at 4.03 Å", "energy_meV_per_magnetic_atom": 0.7}, {"order": "spins opposed in all of the Ti3–Ti3 pairs at 2.82 Å, all of the Ti2–Ti2 pairs at 2.83 Å, none of the Ti1–Ti2 pairs at 2.86 Å, all of the Ti2–Ti3 pairs at 3.77 Å and all of the Ti1–Ti2 pairs at 4.03 Å (0.2 to 0.7 μB on Ti)", "energy_meV_per_magnetic_atom": 61}]}, "structure": {"cell": {"a": 4.009, "b": 12.137, "c": 7.545}, "sites": [["Ti", "2a", 0, 0, 0], ["Ti", "4i", 0, 0.3324, 0], ["Ti", "4j", 0, 0.3308, 0.5], ["Pd", "4l", 0, 0.5, 0.2637], ["Pd", "8n", 0, 0.1659, 0.2516], ["Al", "2d", 0, 0, 0.5]], "relaxed_in": "r²SCAN", "starting_structure": "a calculated one from the Alexandria database"}, "ground_state": {"method": "r²SCAN", "program": "dft", "energy_above_hull_meV_per_atom": 24}, "notes_on_the_results": {"notes": ["By their coarse meshes of k-points, the list's energies can be several meV off.", "Another structure of this formula, one from Alexandria in space group Immm, lies 11 meV per atom below the crystal.", "The magnetic order is undecided, since the lowest states are too close to rank with confidence. One of them has a net moment of 4.9 μB per formula unit, and the values are for another. Spins are parallel out to 2.86 Å, and opposed in all of the Ti2–Ti3 pairs at 3.77 Å and in none of the Ti1–Ti1 pairs at 4.01 Å.", "This is the lowest state found from 30 collinear starts. The list's distances and energies, per Ti, are from rougher runs with fewer k-points, on the structure relaxed from parallel spins. With the two compared states relaxed and with the full k-points, this state lies 0.3 meV per Ti below parallel spins. The list leaves out further states, from +13.8 up."]}}